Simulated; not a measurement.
{"formula": "Cs2HgSn3Se8", "space_group": "P2_12_12_1", "property": "relaxed structure and ground state", "method": {"name": "LAK", "program": "VASP 6.6.1", "in_general": "The crystal is relaxed with density functional theory in VASP, a plane-wave PAW code, using LAK, a meta-GGA functional, with spin. DFT starts from a learned potential's guess (PET-MAD or PET-OMat) where that lies near the starting structure, and from the starting structure too where the guess goes far. A few collinear magnetic orders are tried wherever a moment survives, and the relaxation keeps the starting symmetry unless such an order lowers it. All this is at 0 K, for perfectly ordered crystals, without zero-point energy, spin–orbit coupling, a Hubbard U or long-range dispersion forces. VASP gives the energies, forces and stresses, and our own optimiser moves the atoms and the cell, with the stress corrected for the finite cutoff."}, "structure": {"cell": {"a": 8.166, "b": 13.114, "c": 19.046}, "sites": [["Cs", "4a", 0.2381, 0.1923, 0.1597], ["Cs", "4a", 0.25, 0.1265, 0.5497], ["Hg", "4a", 0.0205, 1.0007, 0.3468], ["Sn", "4a", 0.0141, 0.4766, 0.6532], ["Sn", "4a", 0.2297, 0.4272, 0.9847], ["Sn", "4a", 0.2377, 0.4472, 0.324], ["Se", "4a", -0.0014, 0.1111, 0.9487], ["Se", "4a", 0.0071, 0.1001, 0.7386], ["Se", "4a", 0.0237, 0.8809, 0.2279], ["Se", "4a", 0.0339, 0.8708, 0.4596], ["Se", "4a", 0.2347, 0.6341, 0.1582], ["Se", "4a", 0.2304, 0.6202, 0.9522], ["Se", "4a", 0.2328, 0.8612, 0.8517], ["Se", "4a", 0.2397, 0.6401, 0.3573]], "relaxed_in": "LAK", "starting_structure": "a measured one from the Crystallography Open Database", "before_relaxation": {"space_group": "P2_12_12_1", "cell": {"a": 7.92, "b": 12.666, "c": 18.538}, "sites": [["Cs", "4a", 0.2402, 0.1832, 0.1584], ["Cs", "4a", 0.2488, 0.1242, 0.5498], ["Hg", "4a", 0.0189, 0.9973, 0.3472], ["Sn", "4a", 0.01, 0.4798, 0.6531], ["Sn", "4a", 0.2326, 0.4255, 0.9847], ["Sn", "4a", 0.2382, 0.4464, 0.3223], ["Se", "4a", 0.0059, 0.1164, 0.9496], ["Se", "4a", 0.0127, 0.1059, 0.7381], ["Se", "4a", 0.027, 0.8781, 0.2291], ["Se", "4a", 0.0354, 0.8682, 0.4592], ["Se", "4a", 0.2345, 0.6315, 0.1593], ["Se", "4a", 0.2362, 0.6218, 0.9526], ["Se", "4a", 0.2376, 0.8602, 0.8518], ["Se", "4a", 0.2431, 0.6429, 0.3557]]}}, "values": {"volume_Å3_per_atom": 36.42, "density_g_per_cm3": 4.74, "formation_energy_eV_per_atom": -0.66, "band_gap_eV": 1.6, "least_direct_gap_eV": 1.6, "magnetic_order": "none"}, "measured": ["Measured at an unlisted temperature: a = 7.920 Å, b = 12.666 Å and c = 18.538 Å (Morris et al., Chemistry of Materials, 2013; COD 4001815). The relaxed volume is 9.7% larger. In the measured cell, the relaxed fractional coordinates put every atom within 0.12 Å of its measured place. One Cs atom's nearest Cs in the measured crystal lies at 4.38 Å, and in the relaxed one those two lie 4.68 Å apart. Either the calculation or the measurement may be at fault, since published coordinates are often much less sure than the cell."], "notes_on_the_results": {"notes": ["Relaxed Cs₂HgSn₃Se₈: space group P2_12_12_1, 56 atoms in the primitive cell, 36.42 Å³ per atom, 4.74 g/cm³", "Neighbours: Cs1 has 8 Se at 3.73 to 4.33 Å [3 more Se at 4.59 to 4.63 Å]. Cs2 has 9 Se at 3.76 to 4.24 Å. Hg has 4 Se at 2.71 to 2.76 Å [HgSe₄ tetrahedron, angles 98 to 117°]. Sn1, Sn2 and Sn3 have 4 Se at 2.51 to 2.63 Å [SnSe₄ tetrahedron, angles 96 to 118°]. Se1, Se2 and Se8 have 2 Sn at 2.58 to 2.63 Å (84 to 101° apart) and 2 Cs at 3.93 to 4.33 Å. Se3 and Se7 have 1 Sn at 2.51 to 2.52 Å, 1 Hg at 2.71 to 2.76 Å (Sn–Se–Hg 97 to 101°) and 2 Cs at 3.73 to 3.91 Å. Se4 has 1 Sn at 2.51 Å, 1 Hg at 2.75 Å (Sn–Se–Hg 97°) and 3 Cs (1 at 3.95, 1 at 4.16 and 1 at 4.32 Å). Se5 has 1 Sn at 2.52 Å, 1 Hg at 2.72 Å (Sn–Se–Hg 105°) and 1 Cs at 3.76 Å. Se6 has 2 Sn at 2.61 Å (84° apart) and 3 Cs (1 at 3.81, 1 at 3.92 and 1 at 4.24 Å). The shortest Sn–Sn distance is 3.48 Å and Hg–Sn 3.93 Å.", "Formation energy: −0.660 eV per atom, from bcc Cs (space group Im-3m), fcc Hg (space group Fm-3m, not its usual form), grey Sn (space group Fd-3m) and trigonal Se (space group P3_121).", "Magnetism: no moments survive from a start with parallel spins.", "Band gap (LAK): 1.60 eV, direct, at Γ. The valence bands are as high at a point near k = (0, 0.22, 0), to within 0.01 eV. Here k is in the reciprocal axes of the conventional cell."]}, "run_times": {"this_calculation": ["The learned potential PET-MAD, first guess at the structure, which DFT may not use (56 atoms): 12 s on 4 vCPUs (AMD EPYC).", "VASP, LAK single point (56 atoms, 4 k-points, spin-polarised, light settings): 29 min on 16 vCPUs (AMD EPYC).", "The learned potential PET-OMat, finite-difference Hessian to precondition DFT's relaxation, 3 runs (56 atoms): 17 to 20 s each on 4 vCPUs (AMD EPYC), summing to 56 s.", "VASP, LAK relaxation, 2 runs (56 atoms, 4 k-points): 4.0 h (12 steps) and 5.3 h (20 steps) on 16 vCPUs.", "VASP, LAK relaxation (56 atoms, 12 k-points, 5 steps): 81 min on 32 vCPUs (AMD EPYC).", "VASP, LAK single point with band energies (56 atoms, 6 k-points, bands at 50 k-points): 5.0 h on 16 vCPUs (AMD EPYC).", "Together these used 279 vCPU-hours."]}}